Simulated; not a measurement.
{"formula": "Ti2GaC", "space_group": "P6_3/mmc", "property": "core-level shift in X-ray photoemission", "of": {"line": "Ti 2p", "reference": "titanium, in space group 194"}, "method": {"name": "r²SCAN without spin–orbit coupling, with a core electron lifted to the Fermi level on one atom in a supercell of 72 atoms, and the valence electrons relaxed (ΔSCF). Our own script subtracts the reference crystal's result", "program": "VASP 6.6.1", "known_error": "In our tests on 43 lines of metals it missed the measured shifts by 0.3 eV on average, and Pd's and Pt's in intermetallics were about 0.6 too high."}, "notes": ["A positive shift is a higher binding energy than the reference's. The initial-state part is from the level's depth in the ground state, and the screening part is positive where the hole is screened less well than in the reference. Satellites, vibrations and surfaces are left out.", "The level's depth is from the crystal's own cell, and the screening part from two runs of the supercell with the same settings, with the hole and without. There the hole's atom is a species of its own, and the others may have softer PAW files.", "The reference was calculated at its measured structure."], "structure": {"cell": {"a": 3.068, "c": 13.357}, "sites": [["Ti", "4f", "1/3", "2/3", 0.5855], ["Ga", "2c", "1/3", "2/3", 0.25], ["C", "2a", 0, 0, 0]], "relaxed_in": "r²SCAN", "starting_structure": "a calculated one from the Materials Project"}, "values": {"binding_energy_from_the_fermi_level_eV": 453.85, "binding_energy_shift_eV": 0.05, "initial_state_part_eV": -0.19, "screening_part_eV": 0.24, "counted_from": "the Fermi level", "reference_counted_from": "the Fermi level"}, "ground_state": {"method": "r²SCAN", "program": "our DFT code", "energy_above_hull_meV_per_atom": 0, "magnetic_order": "none"}, "run_times": {"this_property": ["VASP, r²SCAN ground state with its core levels, 2 runs: 37 s (2 atoms, 6,776 k-points) and 2.2 min (8 atoms, 1,024 k-points) on 16 vCPUs (AMD EPYC).", "VASP, r²SCAN ΔSCF core-level binding energy from a ground state and a core-hole run, 2 runs: 8.3 min (36 atoms, 4×4×4 k-mesh) and 11 min (72 atoms, 48 k-points) on 16 vCPUs (AMD EPYC).", "Together these used 6.0 vCPU-hours.", "Its runs, timed or not, include those on its reference."]}}